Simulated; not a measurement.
{"formula": "ScWN3", "space_group": "P2_1/m", "property": "self-trapping of a carrier as a small polaron", "of": {"carrier": "electron"}, "method": {"name": "r²SCAN supercell at one k-point, searched from several distortions in PBEsol, with the carrier's self-interaction avoided by taking its energy from an orbital of the distorted, neutral cell and its forces from a run with a twentieth of it", "program": "VASP 6.6.1, with our DFT code for the permittivities", "known_error": "In 34 cases in oxides and halides, of which only three were free holes, it agreed with measurement on whether a carrier traps itself."}, "notes": ["A starting distortion around a single atom was calculated for W and Sc, and for no other element.", "Only a few of the crystal's bonds and sites were distorted, so a trap elsewhere isn't ruled out.", "The values leave out spin–orbit coupling.", "The remaining notes are on the crystal's structure and ground state.", "The gap in r²SCAN is typically 20 to 30% too narrow, by our tests."], "values": {"trapping_energy_eV": 0.0}, "structure": {"cell": {"a": 5.319, "b": 3.466, "c": 7.907, "beta": 107.91}, "sites": [["Sc", "2e", 0.0291, 0.25, 0.3276], ["W", "2e", 0.4823, 0.25, 0.8165], ["N", "2e", 0.2062, 0.25, 0.606], ["N", "2e", 0.6291, 0.25, 0.1129], ["N", "2e", 0.783, 0.25, 0.759]], "relaxed_in": "r²SCAN", "starting_structure": "a calculated one from the Open Quantum Materials Database"}, "ground_state": {"method": "r²SCAN", "program": "our DFT code", "energy_above_hull_meV_per_atom": 4, "magnetic_order": "none"}, "notes_on_the_results": {"notes": ["The supercell has 80 atoms, and its images lie 10.6 Å apart. In that cell, at one mean-value k-point, away from Γ, VASP relaxed three starting distortions with PBEsol, in which none bound the electron, and then the likeliest of them with r²SCAN. In r²SCAN, at that k-point, the undistorted cell's lowest empty orbital is 62% on W, 24% on Sc and 14% on N, counting only what lies within spheres about the atoms, which would miss much of it if it is s-like.", "No self-trapped electron was found. From the likeliest starting structure it spread too far to count as localised in both functionals, even when the forces that it exerts on the atoms were artificially increased. So the trapping energy is given as 0. A large polaron, wider than the cell, isn't ruled out."]}, "run_times": {"this_property": ["Our DFT code, r²SCAN single point (10 atoms, 72 k-points): 7 s on 4 vCPUs (AMD EPYC).", "Our DFT code, r²SCAN DFPT Γ-point phonons, permittivity and Born charges with their ground state (10 atoms, 120 k-points, further k-points of its own for the field's response): 31 s on 16 vCPUs (AMD EPYC).", "pydefect, finite-size charge corrections: 5 s on 4 vCPUs (Intel Xeon)."]}}